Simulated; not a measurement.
{"formula": "NbMnPt6", "space_group": "P4/mmm", "property": "orbital make-up of the electronic states", "method": {"name": "r²SCAN, with Löwdin's projections of the states", "program": "our DFT code", "known_error": "In our tests on 61 crystals, our DFT code and VASP agreed within 0.05 eV on a centre and 1 point on a share nine times in ten, but another choice of orbitals often changes a share by 10 to 60% of itself, and typically moves a centre by 0.1 eV, or by 0.3 for an early metal's d and 0.7 for a metal's p."}, "notes": ["Our DFT code projects the states on free atoms' orbitals, made orthogonal by Löwdin's method, and our own script averages over energy, so counts and shares are approximate.", "A shell's centre is the mean energy of the middle 80% of its filled states, over all its element's atoms, and its marks are the means around their 10% and 90% points. Its count includes its share of the bonds, so a formally empty shell has one too.", "Energies are from the Fermi level, and states are counted down to −12 eV, or −17 for Nb 4d. A shell may have gaps between its marks, so its centre is a mean and needn't be a level. Weight in a distant band can pull a mark far out, and the centre too.", "Densities of states are of both spins, and are converged to about 5%, except beside narrow peaks and in dips. Those at the Fermi level are averaged over about 0.1 eV, so beside a steep edge they take in its tail.", "The rest of the states lies in shells that aren't named, such as most elements' outer s, or in no orbital, as between the atoms. Most metals' empty p shells aren't projected on, so their neighbours' counts and shares take in part of that weight.", "These states are calculated without spin–orbit coupling, which would split Pt 5d.", "The remaining notes are on the crystal's structure and ground state.", "r²SCAN can give a metal moments that are too large, or that the real one lacks, and can choose the wrong order."], "caution": "The crystal's structure or ground state is in some doubt; see the notes after the results.", "values": {"filled_shells": {"Nb 4d": {"electrons_per_atom": 4.0, "centre_eV": -3.95, "lower_mark_eV": -6.7, "upper_mark_eV": -1.0}, "Mn 3d": {"electrons_per_atom": 5.4, "centre_eV": -3.04, "lower_mark_eV": -5.2, "upper_mark_eV": -1.3}, "Pt 5d": {"electrons_per_atom": 9.0, "centre_eV": -3.7, "lower_mark_eV": -6.2, "upper_mark_eV": -1.1}}, "states_at_the_fermi_level_per_eV_per_atom": 0.48, "mean_states_per_eV_per_atom_in_ranges_from_the_fermi_level": {"−1.5 to 0 eV": 0.81, "−0.3 to 0 eV": 0.68, "0 to 0.3 eV": 0.33, "0 to 1.5 eV": 0.64}, "shares_at_the_fermi_level_percent": {"Pt 5d": 79, "Nb 4d": 9, "Mn 3d": 3, "the rest": 8}, "states_at_the_fermi_level_per_eV_per_atom_of_its_element": {"Nb 4d": 0.35, "Mn 3d": 0.12, "Pt 5d": 0.51}}, "structure": {"cell": {"a": 3.956, "c": 7.845}, "sites": [["Nb", "1a", 0, 0, 0], ["Mn", "1b", 0, 0, 0.5], ["Pt", "1c", 0.5, 0.5, 0], ["Pt", "1d", 0.5, 0.5, 0.5], ["Pt", "4i", 0, 0.5, 0.2469]], "relaxed_in": "r²SCAN", "starting_structure": "a calculated one from the Alexandria database"}, "ground_state": {"method": "r²SCAN", "program": "our DFT code", "energy_above_hull_meV_per_atom": 0, "magnetic_order": "ferromagnetic", "kind_of_order_is_decided_in_this_method": false}, "notes_on_the_results": {"notes": ["Within 1.5 eV of the Fermi level the density of states, per eV and atom and averaged over about 0.1 eV, is highest (1.23) at +1.40 eV. Within 1.5 eV of the Fermi level it is lowest (0.17) at +0.40 eV.", "The remaining notes are on the crystal's structure and ground state.", "The magnetic order is undecided, since the lowest states are too close to rank with confidence."]}, "run_times": {"this_property": ["Our DFT code, r²SCAN single point with density of states (8 atoms, 405 k-points, 2,601-point k-mesh for the density of states, spin-polarised): 33 s on 16 vCPUs (AMD EPYC)."]}}